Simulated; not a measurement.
{"formula": "RbBiZnTe3", "space_group": "P2_1/m", "property": "Bader charges", "method": {"name": "r²SCAN+rVV10, with Bader's analysis of the density", "program": "our DFT code", "known_error": "In our tests on over 100 crystals, our DFT code's and VASP's mean charges of an element differed by 0.01 e in the median, and by about 0.3 e at most, in perchlorates, where our DFT code's match a calculation with all the electrons."}, "notes": ["Sites are numbered by element in the order of the structure's list, and are given only where an element's atoms differ by 0.05 e or more.", "A Bader charge is not an oxidation state: in a salt it's usually smaller, and in an alloy it also counts how the atoms share the space.", "Our own script averages the atoms' charges, and gives any maximum of the density on a bond between two like atoms of a non-metal or metalloid to those atoms.", "The values leave out spin–orbit coupling.", "The remaining notes are on the crystal's structure and ground state.", "Without spin–orbit coupling, the gap in r²SCAN+rVV10 of a compound of Pb, Bi or Po can be far wider than the real one, as it is in PbTe and Bi₂Te₃.", "With spin–orbit coupling a gap in r²SCAN+rVV10 is usually too narrow, so it needn't be nearer the real one than the gap without."], "structure": {"cell": {"a": 9.978, "b": 4.43, "c": 10.341, "beta": 107.39}, "sites": [["Rb", "2e", 0.2019, 0.25, 0.2481], ["Bi", "2e", 0.6691, 0.25, 0.1284], ["Zn", "2e", 0.0809, 0.25, 0.6095], ["Te", "2e", 0.1103, 0.25, 0.8715], ["Te", "2e", 0.5385, 0.25, 0.8288], ["Te", "2e", 0.8026, 0.25, 0.4653]], "relaxed_in": "r²SCAN+rVV10", "starting_structure": "a calculated one from the Alexandria database"}, "values": {"mean_charges_e": {"Rb": 0.8, "Bi": 0.87, "Zn": 0.57, "Te": -0.75}, "charges_of_unlike_sites_e": {"Te1": -0.75, "Te2": -0.7, "Te3": -0.79}, "mean_basin_volumes_Å3": {"Rb": 29.4, "Bi": 26.1, "Zn": 16.4, "Te": 46.1}}, "ground_state": {"method": "r²SCAN+rVV10", "program": "our DFT code", "energy_above_hull_meV_per_atom": 16, "magnetic_order": "none"}, "notes_on_the_results": {"notes": ["The basins leave out 4% of the cell, where the density is under 0.001 electrons per bohr³."]}, "run_times": {"this_property": ["Our DFT code, r²SCAN+rVV10 single point with Bader charges (12 atoms, 90 k-points): 18 s on 16 vCPUs (Intel Xeon)."]}}